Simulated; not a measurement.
{"series": "Capture at the (+3/+2) level of B_Ga in wurtzite GaN, alone and with a neighbouring defect", "what_changes": "the neighbour", "about": "These values are gathered from the members' own records, and the series may have further members that aren't given here. A pair of members is compared in the methods that have both. The methods disagree on it if two put it in opposite orders, each by more than any stated margin, and it's otherwise too close to tell if one is within that margin. Signs are counted likewise. A percentage is null where the mean size is within the margin. Agreement between methods doesn't show that they're right.", "quantities": [{"quantity": "the level above the valence band, in eV", "methods_and_checks": ["DFT, in supercells of 120 to 224 sites, with the screened hybrid HSE06, r²SCAN with 1/ε∞ of exact exchange (DD-r²SCAN), the middle-range hybrid HISS and plain r²SCAN. Each has its own band edges and its own curves, along the line between the two charges' minima. A small v is a vacancy. HSE06's levels passed their lab check, missing 55 measured ones, mostly in Si, Ge and GaN, by 0.13 eV on average (10% of the gap), while HISS's and r²SCAN's failed it. HSE06's differences within a host missed by 0.14 eV, nearly their own mean size, its only three in oxides were about 0.4 eV too shallow, and no gate oxide or silicon nitride was checked."], "members": [{"member": "B_Ga–v_N", "note": "+2 is never the stable charge.", "HSE06": 0.89, "DD-r²SCAN": 1.09, "HISS": 1.35, "r²SCAN": 0.27}, {"member": "B_Ga–N_i", "note": "It's outside the gap in r²SCAN.", "HSE06": 0.25, "DD-r²SCAN": 0.39, "r²SCAN": -0.2}, {"member": "B_Ga–Ga_i", "note": "+2 is never the stable charge if another defect of the same atoms counts at +3 and +1. Its own record has further notes. In B_Ga–Ga_i(+3), B has left its site. In B_Ga–Ga_i(+2), B has left its site.", "HSE06": 2.63, "DD-r²SCAN": 2.82, "HISS": 3.16, "r²SCAN": 1.98}]}, {"quantity": "the mean of the two charges' relaxation energies, in eV", "methods_and_checks": ["DFT, in supercells of 120 to 224 sites, with the screened hybrid HSE06, r²SCAN with 1/ε∞ of exact exchange (DD-r²SCAN), the middle-range hybrid HISS and plain r²SCAN. Each has its own band edges and its own curves, along the line between the two charges' minima. A small v is a vacancy. These missed their lab check: 20 in HSE06, mostly in GaN, were too large by 0.17 eV on average (53% of their mean), as an offset and not a factor, though changes within a host were good to 28%."], "members": [{"member": "B_Ga–v_N", "note": "+2 is never the stable charge.", "HSE06": 1.02, "DD-r²SCAN": 1.03, "HISS": 1.08, "r²SCAN": 0.93}, {"member": "B_Ga–N_i", "HSE06": 0.78, "DD-r²SCAN": 0.81, "HISS": 0.93, "r²SCAN": 0.62}, {"member": "B_Ga–Ga_i", "note": "+2 is never the stable charge if another defect of the same atoms counts at +3 and +1. Its own record has further notes. In B_Ga–Ga_i(+3), B has left its site. In B_Ga–Ga_i(+2), B has left its site. HSE06's, DD-r²SCAN's, HISS's and r²SCAN's rest on an extended curve.", "HSE06": 1.07, "DD-r²SCAN": 1.21, "HISS": 1.32}]}, {"quantity": "the classical barrier to capturing an electron, in eV, where the level is in the gap and the curves give one under 2.5", "methods_and_checks": ["DFT, in supercells of 120 to 224 sites, with the screened hybrid HSE06, r²SCAN with 1/ε∞ of exact exchange (DD-r²SCAN), the middle-range hybrid HISS and plain r²SCAN. Each has its own band edges and its own curves, along the line between the two charges' minima. A small v is a vacancy. These missed their lab check: half of 16 in HSE06 were 0.12 to 2.3 eV where the measured activation energy is under 0.09, so a high one doesn't show that the real capture is slow."], "members": [{"member": "B_Ga–v_N", "note": "+2 is never the stable charge. HSE06's, DD-r²SCAN's, HISS's and r²SCAN's rest on an extended curve."}, {"member": "B_Ga–N_i", "note": "DD-r²SCAN's and HISS's rest on an extended curve."}, {"member": "B_Ga–Ga_i", "note": "+2 is never the stable charge if another defect of the same atoms counts at +3 and +1. Its own record has further notes. In B_Ga–Ga_i(+3), B has left its site. In B_Ga–Ga_i(+2), B has left its site. HSE06's, DD-r²SCAN's, HISS's and r²SCAN's rest on an extended curve.", "HSE06": 0.03, "DD-r²SCAN": 0.01, "HISS": 0.02, "r²SCAN": 0.05}]}, {"quantity": "the classical barrier to capturing a hole, in eV, where the level is in the gap and the curves give one under 2.5", "methods_and_checks": ["DFT, in supercells of 120 to 224 sites, with the screened hybrid HSE06, r²SCAN with 1/ε∞ of exact exchange (DD-r²SCAN), the middle-range hybrid HISS and plain r²SCAN. Each has its own band edges and its own curves, along the line between the two charges' minima. A small v is a vacancy. These missed their lab check: half of 16 in HSE06 were 0.12 to 2.3 eV where the measured activation energy is under 0.09, so a high one doesn't show that the real capture is slow."], "members": [{"member": "B_Ga–v_N", "note": "+2 is never the stable charge.", "HSE06": 0.0, "DD-r²SCAN": 0.0, "HISS": 0.02}, {"member": "B_Ga–N_i", "HSE06": 0.09, "DD-r²SCAN": 0.05, "HISS": 0.06}, {"member": "B_Ga–Ga_i", "note": "+2 is never the stable charge if another defect of the same atoms counts at +3 and +1. Its own record has further notes. In B_Ga–Ga_i(+3), B has left its site. In B_Ga–Ga_i(+2), B has left its site."}]}]}